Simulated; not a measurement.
{"formula": "MgCrN2", "space_group": "P6_3/mmc", "property": "lattice thermal conductivity", "of": {"temperature_K": 600}, "method": {"name": "the phonons' Boltzmann equation with three-phonon, four-phonon and isotope scattering but none by spins, and wave-like tunnelling between branches, on forces from r²SCAN", "program": "The DFT code, phono3py 4.13 and FourPhonon 1.3, with our own scripts for the force constants", "known_error": "In our test of r²SCAN near 300 K on 44 crystals that are bonded in three dimensions, it lay typically 13% above single crystals' measured values and 50% above polycrystals', and one in ten was off by a factor of 2. None of those was a metal or a magnet, or held hydrogen."}, "notes": ["The conductivity is a mean over directions, for the perfect lattice as it is at 0 K, whether or not that survives to this temperature.", "The force constants were fitted to the forces in 20 randomly displaced supercells, with Born charges found by perturbation theory with PBEsol+U, on the crystal as relaxed in that, with a U of 2.8 eV on Cr.", "The strongest bonds set the cubic forces' share, which says little of a loosely held atom.", "The carriers' medians are weighted by the heat that each mode carries, and that of the free path needn't be the product of the other two. These medians follow whichever modes still carry the heat, so more scattering can raise them.", "Branches are counted from the lowest at each wavevector.", "The phonons' mesh has 1,445 wavevectors, and a listed mode's share of the heat is that of all its equivalent wavevectors together. The modes nearest Γ also stand for the longer waves that the mesh misses, so their shares, and those of the lowest frequencies, depend on the mesh.", "Tunnelling between branches is in the conductivity, and is left out of the shares of the heat and of the medians.", "The grains' walls are taken to scatter every phonon. The values by axis within one grain include tunnelling.", "The crystal is taken as perfectly ordered, and any mixing of its elements on one kind of site, as in a solid solution, would usually lower the conductivity, and greatly if their masses differ widely.", "The heat capacity and the diffusivity too are the vibrations' alone.", "Wavevectors q are in the reciprocal axes of the conventional cell.", "The remaining notes are on the crystal's structure and ground state.", "A non-collinear magnetic order, of which none was calculated, may be lower.", "r²SCAN can choose the wrong magnetic order, or give one to a crystal that really has none."], "caution": "The crystal's structure or ground state is in some doubt; see the notes after the results.", "values": {"conductivity_W_per_m_K": 23, "conductivity_by_axis_W_per_m_K": {"a": 26, "b": 26, "c": 17}, "isotopically_pure_conductivity_W_per_m_K": 24, "conductivity_in_100_nm_grains_W_per_m_K": 17, "conductivity_by_axis_within_one_100_nm_grain_W_per_m_K": {"a": 21, "b": 21, "c": 11}, "frequency_below_which_heat_is_carried_in_100_nm_grains_cm-1": {"50%": 235, "90%": 430}, "percent_of_heat_by_the_lowest_three_branches_in_100_nm_grains": 49, "lattice_thermal_diffusivity_mm2_per_s": 5.5, "isochoric_heat_capacity_MJ_per_m3_K": 4.26, "heat_carriers": {"median_free_path_nm": 20, "median_speed_km_per_s": 5.3, "median_lifetime_ps": 3.7, "percent_of_heat_capacity_that_carries_half_the_heat": 2.8}, "frequency_below_which_heat_is_carried_cm-1": {"50%": 205, "90%": 398}, "percent_of_heat_by_frequency_cm-1": {"0 to 100": 21, "100 to 200": 26, "200 to 300": 28, "300 to 400": 14, "400 to 500": 5, "500 to 600": 2, "over 600": 3}, "percent_of_heat_by_branch": {"1": 15, "2": 22, "3": 21, "4": 10, "5": 9, "6": 5, "7 to 24": 20}, "modes_that_carry_the_most_heat": [{"branch": 2, "at": "q = (1/17, 0, 1/5)", "equivalent_wavevectors": 12, "frequency_cm-1": 70, "speed_km_per_s": 6.6, "lifetime_ps": 27, "percent_of_heat": 3.9}, {"branch": 3, "at": "q = (1/17, 0, 0)", "equivalent_wavevectors": 6, "frequency_cm-1": 77, "speed_km_per_s": 9.5, "lifetime_ps": 20, "percent_of_heat": 3.7}, {"branch": 3, "at": "q = (0, 0, 1/5)", "equivalent_wavevectors": 2, "frequency_cm-1": 70, "speed_km_per_s": 11, "lifetime_ps": 57, "percent_of_heat": 3.7}, {"branch": 2, "at": "q = (1/17, 0, 0)", "equivalent_wavevectors": 6, "frequency_cm-1": 51, "speed_km_per_s": 6.2, "lifetime_ps": 25, "percent_of_heat": 1.9}, {"branch": 3, "at": "q = (1/17, 0, 1/5)", "equivalent_wavevectors": 12, "frequency_cm-1": 98, "speed_km_per_s": 9.3, "lifetime_ps": 6.2, "percent_of_heat": 1.8}, {"branch": 1, "at": "q = (1/17, 0, 1/5)", "equivalent_wavevectors": 12, "frequency_cm-1": 64, "speed_km_per_s": 6.1, "lifetime_ps": 10, "percent_of_heat": 1.3}, {"branch": 2, "at": "q = (1/17, 1/17, 2/5)", "equivalent_wavevectors": 12, "frequency_cm-1": 125, "speed_km_per_s": 6.0, "lifetime_ps": 14, "percent_of_heat": 1.3}, {"branch": 3, "at": "q = (2/17, 1/17, 0)", "equivalent_wavevectors": 12, "frequency_cm-1": 198, "speed_km_per_s": 8.5, "lifetime_ps": 6.7, "percent_of_heat": 1.1}], "heat_capacity_weighted_anharmonic_linewidth_percent_of_frequency": 0.97, "cubic_forces_at_classical_thermal_displacements_percent_of_harmonic": 14, "four_phonon_percent_of_heat_carrying_phonons_scattering": 5, "tunnelling_percent_of_conductivity": 2}, "structure": {"cell": {"a": 2.801, "c": 10.203}, "sites": [["Mg", "2a", 0, 0, 0], ["Cr", "2c", "1/3", "2/3", 0.25], ["N", "4f", "1/3", "2/3", 0.634]], "relaxed_in": "r²SCAN", "starting_structure": "a calculated one from the Open Quantum Materials Database"}, "ground_state": {"method": "r²SCAN", "program": "dft", "energy_above_hull_meV_per_atom": 54, "magnetic_order": "antiferromagnetic"}, "notes_on_the_results": {"notes": ["The forces are those of the antiferromagnetic state that was calculated, at 0 K. Its spins then have less symmetry than the crystal, so the fit averages the force constants over their domains, and misses the harmonic forces by 3.2%. Heat that the spins carry is left out, and so is their scattering of phonons. That scattering would lower the lattice's part, above all where the spins are disordered. In our test at 300 K, MnF₂, MnO and MnTe, and NiO and Fe₂O₃ with a U, came out at 0.7 to 1.4 times their measured conductivities, but Cr₂O₃ at 3.4 times.", "The conductivity would be 6% higher without four-phonon scattering, and unchanged in the relaxation-time approximation.", "Our own correction for the longest sound waves, which phono3py's mesh samples poorly, gives 7% of the conductivity.", "By the fitted force constants, the lowest optical mode at Γ is 161 cm⁻¹, moving the atoms mostly perpendicular to c, with 76% of its kinetic energy on Cr and 24% on N; and the lowest mode of the waves that double the cell, at A, is 97 cm⁻¹, moving the atoms mostly perpendicular to c, with 54% of its kinetic energy on Cr, 26% on N and 20% on Mg. A mode can be low because its atoms are heavy, so these shares needn't show which atom is held most loosely.", "A separate calculation of its harmonic spectrum, by frozen waves, found no imaginary mode at its own wavevectors.", "The remaining notes are on the crystal's structure and ground state.", "Another structure of this formula, one built by analogy with a form of MgMnN₂, in space group C2/m, lies 19 meV per atom below the crystal.", "Without a U, the gap in r²SCAN of a compound with moments on an open d shell can be several times too narrow."]}, "run_times": {"this_property": ["Drawing of randomly displaced supercells: 1 s on 4 vCPUs (AMD EPYC).", "r²SCAN single point, 24 runs (spin-polarised): from 2.5 min (96 atoms, 36 k-points) to 7.8 min (160 atoms, 3×3×3 k-mesh) on 16 vCPUs (AMD EPYC), summing to 1.8 h.", "PBEsol+U single point, 2 runs (32 atoms, 36 k-points, spin-polarised): 16 to 18 s each on 4 vCPUs (AMD EPYC).", "PBEsol+U single point, 2 runs (32 atoms, spin-polarised): 12 s (144 k-points) and 13 s (128 k-points) on 16 vCPUs (AMD EPYC).", "PBEsol+U search for the lowest filling of the orbitals (32 atoms, 8 k-points, spin-polarised, light settings): 28 s on 4 vCPUs (AMD EPYC).", "PBEsol+U relaxation (32 atoms, 64 k-points, spin-polarised, 5 steps): 16 s on 16 vCPUs (AMD EPYC).", "PBEsol+U single point with band energies, 3 runs (32 atoms, 144 k-points, spin-polarised): from 14 s (bands at 20 k-points) to 33 s (bands at 108 k-points) on 16 vCPUs (AMD EPYC), summing to 67 s.", "PBEsol+U DFPT permittivity and Born charges with their ground state (32 atoms, 80 k-points, further k-points of its own for the field's response, spin-polarised): 78 s on 16 vCPUs (AMD EPYC).", "phono3py and FourPhonon, phonon Boltzmann transport with three-phonon scattering and randomly sampled four-phonon processes, after a fit of force constants to given forces (8 atoms, 1,445 three-phonon q-points): 6.1 min on 16 vCPUs (AMD EPYC).", "Together these used 31 vCPU-hours."]}}